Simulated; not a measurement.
{"property": "XPS core-level shifts at a defect", "host": "wurtzite GaN", "formula": "GaN", "space_group": "P6_3mc", "defect": "Al on a site of Ga next to O on a site of N", "symbol": "Al_Ga–O_N(+1)", "charge": 1, "series": ["Core-level shifts of O in wurtzite GaN", "Core-level shifts of Al in wurtzite GaN", "Core-level shifts of the host's atoms around a guest on a site of Ga next to O on a site of N in wurtzite GaN"], "method": "Every value is calculated by DFT, and not measured, in the plane-wave PAW program VASP 6.6.1. The cell has 156 sites, on a lattice from r²SCAN in our DFT code, with one mean-value k-point, a cutoff of 410 eV, a finer grid for the density than usual and the PAW files Al_GW, Ga_d_GW, N and O. The start is the lowest state of this charge in an earlier search of many sites, shapes and spins, in r²SCAN and HSE06. Its relaxation is in the meta-GGA r²SCAN, as a closed shell. That state's bonds, charges and core levels are used to choose at most three atoms, within 5.5 Å of the defect. On that structure, r²SCAN, the screened hybrid HSE06 and the GGA PBEsol give each one's binding energy as the difference of two total energies (ΔSCF), without and with a whole core hole. Its electron leaves the cell, the valence electrons relax, and the atoms and the other core electrons are held. The hole has no spin, and there is no spin–orbit coupling. Such an energy holds a constant of the PAW file, so only its shift is given, from a reference in the same supercell. Our own code aligns each cell with the perfect one by its far atoms' core levels, and takes out the potential of a charged defect's images, as Kumagai and Oba's point charges (Phys. Rev. B 89, 195205) in the crystal's calculated static permittivity. Bader charges are from critic2, with the smooth valence density summed in the whole density's basins, so they can differ from all-electron ones. The warm-ups start from neutral atoms' density, which in a charged cell draws a harmless warning from VASP's mixer (BRMIX).", "definitions": "A positive shift is to a higher binding energy. It's that between two peaks of one sample, with one Fermi level, in the limit of few defects. A defect that moves the Fermi level also moves all the peaks together, which isn't counted. A charged defect's own potential is counted, with no screening by free carriers or by a nearby defect of the other sign. The initial-state part is from the Kohn–Sham core level in the ground state, and the screening part is the rest, which is negative where the electrons screen the hole better than at the reference. The final state is the one that an SCF with a closed shell reached, and there are no satellites, widths or intensities. Few atoms lie beside a dilute defect, so a shift doesn't show that its peak could be seen. A small v is a vacancy.", "lab_check": "This method missed its lab check, whose mark was a mean miss of 25%. On 36 shifts of a host's atom with one or two known bonds changed, r²SCAN's mean miss was 0.63 eV, or 56% of the measured shifts' mean size (59% in HSE06 and 52% in PBEsol). Of the 34 that were measured at 0.3 eV or more, it gave 33 the right sign and 1 almost no shift, but it gave the smaller shift of Si–H in silicon the wrong sign. All are lines of O, C, Si, Ge or As, so no metal's line was checked, and none was measured at a lone defect in a bulk crystal. They are of the same bond at a surface, at an interface or in a film, where its strain, screening and charge differ. Our shift was too large in 13 of the 14 where our defect was charged (mostly O–H), and too small in 15 of the 22 where it was neutral. On 6 shifts between two forms of a guest, mostly in heavily doped or implanted samples, r²SCAN's mean miss was 2.55 eV (89%), with every sign right. Most of that miss is from two shifts in SiO₂ between forms of opposite charge, which it made about 2.5 times too large.", "known_error": "In our tests in r²SCAN, a cell about twice as large moved 35 shifts at 16 charged defects by a mean 0.02 eV (1.5% of their mean size) and at most 0.08, and 12 shifts at 6 neutral ones by a mean 0.04 eV (6%) and at most 0.15, at a deep defect in silicon. A cutoff of 600 eV with harder PAW files for the light elements moved 20 shifts by a mean 0.01 eV (0.7%). Like atoms' core levels in the perfect cells differ by up to 0.04 eV, and mostly by under 0.01, so a shift of under 0.1 eV means little. Searching 61 defects again, with three times the random moves, found a lower state at 7 of their 183 stable charges (4%).", "notes": ["In our tests on a few gas molecules, the frozen core of this PAW file for Al put two Al 2p shifts a mean 0.15 eV (12%) off all-electron ΔSCF's in PySCF."], "lines": [{"line": "O 1s", "atom": "O1", "which": "the defect's own O", "neighbours_in_r²SCAN": "1 Al at 1.90 Å and 3 Ga at 2.06 to 2.08 Å", "Bader_charge_in_r²SCAN_e": -1.44, "against": "the line of O_N(+1) in the same crystal", "shift_eV": {"r²SCAN": 0.14, "HSE06": 0.12, "PBEsol": 0.11}, "agreement_between_methods": "The three methods agree on the sign. They span 0.03 eV, or 24% of their mean size.", "parts_in_r²SCAN_eV": {"initial_state": -0.01, "screening": 0.15}, "alignment_and_images_included_in_r²SCAN_eV": -0.01, "reference_sites_in_r²SCAN": [{"neighbours": "4 Ga at 2.03 to 2.04 Å", "Bader_charge_e": -1.32}]}, {"line": "Al 2p", "atom": "Al2", "which": "the defect's own Al", "neighbours_in_r²SCAN": "3 N at 1.87 to 1.88 Å and 1 O at 1.90 Å", "Bader_charge_in_r²SCAN_e": 2.42, "against": "the line of Al_Ga(0) in the same crystal", "shift_eV": {"r²SCAN": 0.92, "HSE06": 0.94, "PBEsol": 0.88}, "agreement_between_methods": "The three methods agree on the sign. They span 0.06 eV, or 7% of their mean size.", "parts_in_r²SCAN_eV": {"initial_state": 0.85, "screening": 0.07}, "alignment_and_images_included_in_r²SCAN_eV": 0.32, "reference_sites_in_r²SCAN": [{"neighbours": "4 N at 1.89 to 1.90 Å", "Bader_charge_e": 2.41}]}, {"line": "N 1s", "atom": "N4", "which": "the N whose bonds the defect changes most, or one of several such, which is on or near a site of its own, 1.9 Å from the nearest part of the defect", "neighbours_in_r²SCAN": "1 Al at 1.87 Å and 3 Ga at 1.96 to 1.97 Å", "Bader_charge_in_r²SCAN_e": -1.82, "against": "the line of N in the perfect crystal", "shift_eV": {"r²SCAN": 0.34, "HSE06": 0.34, "PBEsol": 0.31}, "agreement_between_methods": "The three methods agree on the sign. They span 0.03 eV, or 9% of their mean size.", "parts_in_r²SCAN_eV": {"initial_state": 0.21, "screening": 0.13}, "alignment_and_images_included_in_r²SCAN_eV": 0.31, "reference_sites_in_r²SCAN": [{"neighbours": "4 Ga at 1.95 Å", "Bader_charge_e": -1.61}]}], "structure_in_r²SCAN": {"shape": "One O lies on a 4-fold site of N, with 1 Al at 1.90 Å and 3 Ga at 2.06 to 2.08 Å. One Al lies on a 4-fold site of Ga, with 3 N at 1.87 to 1.88 Å and 1 O at 1.90 Å. Those two atoms are 1.90 Å apart.", "largest_force_eV_per_Å": 0.04, "triplet_above_the_closed_shell_at_this_structure_and_k_point_eV": 3.1, "nearest_and_most_shifted_atoms": {"columns": "atom, x, y and z (Å from the defect's middle), Bader charge (e), and initial-state shift (eV; Al 2p, Ga 2p, N 1s and O 1s) from its own site in the perfect crystal, or for one of the defect's own atoms from its reference", "rows": ["O1 -0.777 -0.449 -0.309 -1.44 -0.01", "Al2 0.777 0.449 0.309 +2.42 +0.85", "N3 2.283 -0.468 -0.319 -1.82 +0.21", "N4 0.736 2.212 -0.320 -1.82 +0.21", "N5 0.739 0.427 2.189 -1.81 +0.22", "Ga6 -2.500 0.478 0.333 +1.64 +0.89", "Ga7 -0.836 -2.406 0.333 +1.64 +0.89", "Ga8 -0.839 -0.483 -2.387 +1.64 +0.88", "Ga9 3.922 0.433 0.304 +1.61 +0.32", "Ga10 2.335 3.182 0.304 +1.62 +0.32", "N11 0.751 0.433 -2.918 -1.61 +0.47", "Ga12 2.334 -0.484 2.889 +1.62 +0.31", "Ga13 0.747 2.265 2.888 +1.62 +0.32", "Ga14 2.345 -0.490 -2.281 +1.62 +0.34", "Ga15 0.748 2.277 -2.281 +1.62 +0.35", "N16 -2.428 0.429 2.252 -1.61 +0.49", "N17 -2.433 0.432 -2.908 -1.61 +0.52", "N18 -0.843 -2.324 -2.908 -1.61 +0.52", "N19 -4.008 -0.491 -0.337 -1.61 +0.51", "N20 -2.430 -3.226 -0.337 -1.61 +0.51"]}, "references": {"Al_Ga(0)": "One Al lies on a 4-fold site of Ga, with 4 N at 1.89 to 1.90 Å.", "O_N(+1)": "One O lies on a 4-fold site of N, with 4 Ga at 2.03 to 2.04 Å."}, "primitive_cell_Å": ["3.1839 0.0000 0.0000", "-1.5920 2.7574 0.0000", "0.0000 0.0000 5.1846"], "supercell_matrix": [[3, -1, 1], [-2, -3, 2], [1, -2, -2]], "nearest_image_Å": 12.6}, "run_times": ["r²SCAN relaxation in VASP, with core levels and a triplet's single point, 3 runs (156 atoms): 823 to 1,274 s each on 16 vCPUs (AMD EPYC, Intel Xeon).", "r²SCAN relaxation of the perfect cell in VASP, with core levels (156 atoms): 701 s on 16 vCPUs (AMD EPYC).", "r²SCAN single point in VASP, and its Bader charges in critic2, 4 runs (156 atoms): 605 to 937 s each on 16 vCPUs (AMD EPYC, Intel Xeon).", "r²SCAN single points without a core hole and with each, in VASP, from a semilocal warm-up, 4 runs (156 atoms): 733 to 2,163 s each on 16 vCPUs (AMD EPYC).", "HSE06 single point without a core hole, in VASP, from a semilocal warm-up, 4 runs (156 atoms): 2,402 to 3,015 s each on 16 vCPUs (AMD EPYC, Intel Xeon).", "HSE06 single point with a core hole, in VASP, from a semilocal warm-up, 6 runs (156 atoms): 1,786 to 3,737 s each on 16 vCPUs (AMD EPYC, Intel Xeon).", "PBEsol single points without a core hole and with each, in VASP, from a semilocal warm-up, 4 runs (156 atoms): 486 to 1,109 s each on 16 vCPUs (AMD EPYC).", "PBEsol single point without a core hole, in VASP, from a semilocal warm-up (156 atoms): 181 s on 16 vCPUs (Intel Xeon)."]}